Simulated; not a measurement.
{"formula": "NaTl2InI4", "space_group": "P2/m", "property": "Bader charges", "method": {"name": "r²SCAN+rVV10, with Bader's analysis of the density", "program": "our DFT code", "known_error": "In our tests on over 100 crystals, our DFT code's and VASP's mean charges of an element differed by 0.01 e in the median, and by about 0.3 e at most, in perchlorates, where our DFT code's match a calculation with all the electrons."}, "notes": ["Sites are numbered by element in the order of the structure's list, and are given only where an element's atoms differ by 0.05 e or more.", "A Bader charge is not an oxidation state: in a salt it's usually smaller, and in an alloy it also counts how the atoms share the space.", "Our own script averages the atoms' charges, and gives any maximum of the density on a bond between two like atoms of a non-metal or metalloid to those atoms.", "The values leave out spin–orbit coupling.", "The remaining notes are on the crystal's structure and ground state.", "Without spin–orbit coupling, the gap in r²SCAN+rVV10 of a halide of Tl or Pb is typically about 10% too narrow.", "With spin–orbit coupling a gap in r²SCAN+rVV10 is usually too narrow, so it needn't be nearer the real one than the gap without."], "values": {"mean_charges_e": {"Na": 0.87, "Tl": 0.58, "In": 0.62, "I": -0.67}, "charges_of_unlike_sites_e": {"Tl1": 0.56, "Tl2": 0.61}, "mean_basin_volumes_Å3": {"Na": 10.9, "Tl": 33.7, "In": 30.9, "I": 51.8}}, "structure": {"cell": {"a": 8.367, "b": 4.775, "c": 8.374, "beta": 108.99}, "sites": [["Na", "1a", 0, 0, 0], ["Tl", "1f", 0, 0.5, 0.5], ["Tl", "1g", 0.5, 0, 0.5], ["In", "1e", 0.5, 0.5, 0], ["I", "2m", 0.2425, 0, 0.7619], ["I", "2n", 0.2333, 0.5, 0.2312]], "relaxed_in": "r²SCAN+rVV10", "starting_structure": "a calculated one from the Alexandria database"}, "ground_state": {"method": "r²SCAN+rVV10", "program": "our DFT code", "energy_above_hull_meV_per_atom": 36, "magnetic_order": "none"}, "run_times": {"this_property": ["Our DFT code, r²SCAN+rVV10 single point with Bader charges (8 atoms, 120 k-points): 26 s on 4 vCPUs (Intel Xeon)."]}}